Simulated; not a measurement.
{"formula": "Ba12PdAu6", "space_group": "R-3", "property": "plasma frequency and Fermi velocity", "method": {"name": "r²SCAN", "program": "The DFT code and BoltzTraP2 26.3.1", "known_error": "In our tests on 28 metals, its plasma frequencies missed the measured ones by 13% in the median and were mostly too high, most of all in the magnets Fe and FeSn, at 1.7 and 2.6 times the measured."}, "notes": ["BoltzTraP2 interpolated the bands from 1074 irreducible k-points. The sums over the Fermi surface are at 300 K, without spin–orbit coupling. The plasma frequency is Drude's, unscreened. All electrons are taken to have one mean free path λ, which isn't calculated. Correlations that make electrons heavier are left out."], "values": {"plasma_frequency_eV": 1.52, "rms_fermi_velocity_1e5_m_per_s": 2.25, "resistivity_times_mean_free_path_1e-16_ohm_m2": 51.2, "lowest_plasma_frequency_eV": 1.43, "highest_plasma_frequency_eV": 1.69, "resistivity_times_mean_free_path_along_best_axis_1e-16_ohm_m2": 44.3, "resistivity_times_mean_free_path_along_worst_axis_1e-16_ohm_m2": 55.6}, "structure": {"cell": {"a": 14.516, "c": 13.619}, "sites": [["Ba", "18f", 0.0264, 0.215, 0.3934], ["Ba", "18f", 0.038, 0.2008, 0.8822], ["Pd", "3a", 0, 0, 0], ["Au", "18f", 0.0449, 0.2656, 0.6461]], "relaxed_in": "r²SCAN", "starting_structure": "a calculated one from the Alexandria database"}, "ground_state": {"method": "r²SCAN", "program": "dft", "energy_above_hull_meV_per_atom": 21, "magnetic_order": "none"}, "notes_on_the_results": {"notes": ["The plasma frequency is 1.43 eV in the ab plane and 1.69 along c, with a root mean square of 1.52. On their own k-mesh, these sums have 0.77 states per eV and atom at the Fermi level.", "The resistivity times λ is 55.6 × 10⁻¹⁶ Ω m² in the ab plane and 44.3 along c, with a harmonic mean of 51.2."]}, "run_times": {"this_property": ["r²SCAN single point with band energies, 10 runs (19 atoms, 4×4×4 k-mesh): from 19 s (bands at 19 k-points) to 3.3 min (bands at 320 k-points) on 16 vCPUs, summing to 16 min.", "BoltzTraP2, band interpolation and Boltzmann transport, 5 runs (19 atoms, 12 bands): from 2 s (19 irreducible k-points) to 7 s (1,074 irreducible k-points) on 4 vCPUs (Intel Xeon), summing to 16 s.", "Together these used 4.4 vCPU-hours."]}}